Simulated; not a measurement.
{"formula": "Ta3Rh", "space_group": "P4/mmm", "property": "plasma frequency and Fermi velocity", "method": {"name": "r²SCAN", "program": "The DFT code and BoltzTraP2 26.3.1", "known_error": "In our tests on 28 metals, its plasma frequencies missed the measured ones by 13% in the median and were mostly too high, most of all in the magnets Fe and FeSn, at 1.7 and 2.6 times the measured."}, "notes": ["BoltzTraP2 interpolated the bands from 664 irreducible k-points. The sums over the Fermi surface are at 300 K, without spin–orbit coupling. The plasma frequency is Drude's, unscreened. All electrons are taken to have one mean free path λ, which isn't calculated. Correlations that make electrons heavier are left out."], "caution": "The crystal's structure or ground state is in some doubt; see the notes after the results.", "structure": {"cell": {"a": 3.245, "c": 6.416}, "sites": [["Ta", "1a", 0, 0, 0], ["Ta", "2h", 0.5, 0.5, 0.2545], ["Rh", "1b", 0, 0, 0.5]], "relaxed_in": "r²SCAN", "starting_structure": "a calculated one from the Alexandria database"}, "values": {"plasma_frequency_eV": 5.58, "rms_fermi_velocity_1e5_m_per_s": 5.26, "resistivity_times_mean_free_path_1e-16_ohm_m2": 8.97, "lowest_plasma_frequency_eV": 4.67, "highest_plasma_frequency_eV": 5.98, "resistivity_times_mean_free_path_along_best_axis_1e-16_ohm_m2": 7.89, "resistivity_times_mean_free_path_along_worst_axis_1e-16_ohm_m2": 12.3}, "ground_state": {"method": "r²SCAN", "program": "dft", "energy_above_hull_meV_per_atom": 75, "magnetic_order": "none"}, "notes_on_the_results": {"notes": ["The plasma frequency is 5.98 eV in the ab plane and 4.67 along c, with a root mean square of 5.58. On their own k-mesh, these sums have 0.73 states per eV and atom at the Fermi level.", "The resistivity times λ is 7.89 × 10⁻¹⁶ Ω m² in the ab plane and 12.3 along c, with a harmonic mean of 8.97.", "The remaining notes are on the crystal's structure and ground state.", "The crystal lies 75 meV per atom above another structure of this formula, one built by analogy with a form of Nb₃Rh, in space group Pm-3n."]}, "run_times": {"this_property": ["r²SCAN single point with band energies, 5 runs (4 atoms, 648 k-points): from 12 s (bands at 108 k-points) to 27 s (bands at 664 k-points) on 4 vCPUs (Intel Xeon), summing to 94 s.", "BoltzTraP2, band interpolation and Boltzmann transport, 3 runs (4 atoms, 5 bands): from 6 s (264 irreducible k-points) to 10 s (108 irreducible k-points) on 4 vCPUs (AMD EPYC), summing to 25 s.", "Together these used 7.9 vCPU-minutes."]}}